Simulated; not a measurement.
{"formula": "Mg6TiO8", "space_group": "Fm-3m", "property": "phonon spectrum", "method": {"name": "harmonic phonons by finite displacements in r²SCAN", "program": "The DFT code for the forces and phonopy 4.13 for the interpolation, with our own scripts for the force constants and sums", "known_error": "In our tests of r²SCAN on insulators without moments, the highest optical frequency at Γ, without any longitudinal shift, was typically 1.3% from the measured one (91 crystals) and the entropy at 298 K 1.2% (62), with nine in ten within about 6 and 4%, but one soft polar mode was 30% too low."}, "notes": ["The force constants are from frozen waves at 6 distinct wavevectors, on a superlattice that is at least 16 Å across.", "The LO–TO splitting is from Born charges and ε∞ found by perturbation theory with r²SCAN.", "The optical frequencies at Γ are without the shift of the longitudinal modes.", "The sums over the modes are given whether or not the crystal survives to each temperature, and leave out anharmonicity and thermal expansion.", "An instability between the calculated wavevectors could be missed, as could a weak one to a uniform strain.", "The Debye temperature is that of a Debye spectrum with the same mean frequency, and can lie far from the usual one, which rests on the sound waves.", "The dispersion's lines are in the reciprocal axes of the conventional cell, and run from Γ up to the wave that doubles the primitive cell. A point with * is interpolated, which is least sure for the lowest branches, and can make a real mode imaginary. At ζ = 0 the longitudinal modes have their shift for that direction.", "The remaining notes are on the crystal's structure and ground state.", "In a wide-gap oxide of Ti, V, Nb, Ta, Mo or W, the gap in r²SCAN is typically 0 to 15% below the measured edge of absorption, by our tests."], "values": {"has_imaginary_modes": false, "highest_frequency_cm-1": 736, "optical_frequencies_at_gamma_cm-1": [196, 196, 196, 211, 211, 211, 281, 281, 308, 308, 308, 336, 336, 336, 353, 353, 353, 376, 376, 376, 393, 393, 393, 416, 416, 416, 440, 440, 440, 480, 480, 536, 536, 536, 551, 572, 572, 572, 595, 595, 595, 671], "highest_longitudinal_frequency_at_gamma_cm-1": 736, "frequencies_at_zone_boundary_cm-1": {"L": [137, 137, 193, 200, 200, 212, 212, 252, 265, 306, 308, 308, 332, 332, 348, 348, 360, 365, 366, 366, 371, 371, 397, 398, 398, 421, 421, 430, 433, 435, 435, 442, 489, 506, 506, 511, 511, 553, 555, 555, 565, 565, 623, 686, 725], "X": [183, 183, 192, 192, 205, 237, 237, 262, 267, 297, 310, 310, 328, 342, 344, 349, 349, 349, 377, 377, 389, 389, 391, 391, 408, 413, 422, 422, 422, 453, 453, 457, 485, 502, 511, 511, 511, 512, 512, 589, 607, 607, 627, 639, 682]}, "dispersion_cm-1": {"(ζ, 0, 0)": {"ζ = 0": [0, 0, 0, 196, 196, 196, 211, 211, 219, 281, 281, 308, 308, 308, 336, 336, 336, 353, 353, 369, 376, 376, 376, 393, 393, 416, 416, 416, 439, 440, 440, 480, 480, 536, 536, 536, 551, 558, 572, 572, 572, 595, 595, 671, 736], "ζ = 1/2": [112, 112, 163, 202, 208, 208, 216, 216, 254, 273, 296, 315, 315, 324, 343, 344, 344, 362, 362, 368, 372, 372, 402, 402, 413, 416, 430, 430, 430, 440, 440, 483, 487, 492, 516, 516, 530, 537, 537, 560, 593, 610, 610, 676, 709], "ζ = 1": [183, 183, 192, 192, 205, 237, 237, 262, 267, 297, 310, 310, 328, 342, 344, 349, 349, 349, 377, 377, 389, 389, 391, 391, 408, 413, 422, 422, 422, 453, 453, 457, 485, 502, 511, 511, 511, 512, 512, 589, 607, 607, 627, 639, 682]}, "(ζ, ζ, 0)": {"ζ = 0": [0, 0, 0, 196, 196, 196, 211, 211, 219, 281, 281, 308, 308, 308, 336, 336, 336, 353, 353, 369, 376, 376, 376, 393, 393, 416, 416, 416, 439, 440, 440, 480, 480, 536, 536, 536, 551, 558, 572, 572, 572, 595, 595, 671, 736], "ζ = 1/2": [128, 164, 197, 197, 205, 216, 229, 236, 251, 283, 295, 311, 338, 339, 339, 350, 362, 362, 366, 375, 385, 388, 388, 391, 398, 413, 424, 426, 430, 440, 442, 455, 493, 498, 509, 511, 532, 536, 543, 547, 560, 594, 634, 680, 710], "ζ = 1": [183, 183, 192, 192, 205, 237, 237, 262, 267, 297, 310, 310, 328, 342, 344, 349, 349, 349, 377, 377, 389, 389, 391, 391, 408, 413, 422, 422, 422, 453, 453, 457, 485, 502, 511, 511, 511, 512, 512, 589, 607, 607, 627, 639, 682]}, "(ζ, ζ, ζ)": {"ζ = 0": [0, 0, 0, 196, 196, 196, 211, 211, 219, 281, 281, 308, 308, 308, 336, 336, 336, 353, 353, 369, 376, 376, 376, 393, 393, 416, 416, 416, 439, 440, 440, 480, 480, 536, 536, 536, 551, 558, 572, 572, 572, 595, 595, 671, 736], "ζ = 1/4*": [86, 86, 157, 194, 204, 204, 215, 215, 239, 284, 284, 307, 324, 324, 348, 348, 349, 353, 353, 375, 375, 377, 392, 392, 399, 408, 424, 424, 434, 440, 440, 487, 487, 487, 520, 536, 536, 549, 549, 549, 588, 588, 610, 677, 735], "ζ = 1/2": [137, 137, 193, 200, 200, 212, 212, 252, 265, 306, 308, 308, 332, 332, 348, 348, 360, 365, 366, 366, 371, 371, 397, 398, 398, 421, 421, 430, 433, 435, 435, 442, 489, 506, 506, 511, 511, 553, 555, 555, 565, 565, 623, 686, 725]}}, "density_of_states": {"bin_width_cm-1": 40, "percent_of_modes": [0, 0, 1, 2, 5, 9, 3, 7, 11, 15, 14, 4, 10, 7, 4, 3, 1, 3, 1]}, "mean_frequency_cm-1": 397, "mean_frequency_by_element_cm-1": {"Mg": 332, "Ti": 337, "O": 453}, "debye_temperature_of_the_mean_frequency_K": 762, "widest_gap_cm-1": 0, "zero_point_energy_meV_per_atom": 73.8, "vibrational_free_energy_meV_per_atom": {"50 K": 74, "100 K": 73, "200 K": 69, "298 K": 57, "600 K": -12, "1000 K": -159}, "vibrational_entropy_J_per_K_mol_atoms": {"50 K": 0.2, "100 K": 1.7, "200 K": 7.8, "298 K": 14.2, "600 K": 28.9, "1000 K": 41.0}, "isochoric_heat_capacity_J_per_K_mol_atoms": {"50 K": 0.7, "100 K": 4.5, "200 K": 13.5, "298 K": 18.3, "600 K": 23.0, "1000 K": 24.2}, "isochoric_specific_heat_at_298_K_J_per_g_K": 0.855, "mean_on_site_force_constant_N_per_m": {"Mg": 177, "Ti": 408, "O": 207}, "rms_displacement_along_one_axis_at_298_K_Å": {"Mg": 0.069, "Ti": 0.057, "O": 0.065}, "rms_displacement_along_one_axis_at_0_K_Å": {"Mg": 0.049, "Ti": 0.037, "O": 0.051}}, "structure": {"cell": {"a": 8.427}, "sites": [["Mg", "24d", 0, 0.25, 0.25], ["Ti", "4a", 0, 0, 0], ["O", "8c", 0.25, 0.25, 0.25], ["O", "24e", 0.2319, 0, 0]], "relaxed_in": "r²SCAN", "starting_structure": "a calculated one, made by putting other elements into a structure from the Materials Project or the Crystallography Open Database and relaxing it with the learned potential PET-OMat"}, "ground_state": {"method": "r²SCAN", "program": "dft", "energy_above_hull_meV_per_atom": 32, "magnetic_order": "none"}, "notes_on_the_results": {"notes": ["The zone's boundary is listed only where a wave doubles the cell. The softest mode there has 42% of its kinetic energy on Mg, 31% on O and 27% on Ti, and moves the atoms mostly across the wavevector.", "The spectrum has no gap wider than 6 cm⁻¹."]}, "run_times": {"this_property": ["r²SCAN single point, 18 runs: from 7 s (15 atoms, 4×4×4 k-mesh) to 37 s (30 atoms, 32 k-points) on 4 vCPUs (AMD EPYC), summing to 7.6 min.", "r²SCAN single point, 16 runs (60 atoms, 16 k-points): 19 to 24 s each on 16 vCPUs (AMD EPYC), summing to 5.8 min.", "r²SCAN DFPT permittivity and Born charges with their ground state (15 atoms, 4×4×4 k-mesh, further k-points of its own for the field's response): 9 s on 4 vCPUs (AMD EPYC).", "phonopy, phonon spectrum and thermal properties from given force constants (15 atoms): 7 s on 4 vCPUs (Intel Xeon).", "phonopy, phonon density of states from given force constants (15 atoms): 5 s on 4 vCPUs (Intel Xeon).", "phonopy, phonon dispersion from given force constants (15 atoms): 3 s on 4 vCPUs (AMD EPYC).", "Together these used 2.1 vCPU-hours."]}}